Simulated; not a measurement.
{"formula": "Na3Mg2RhO6", "space_group": "C2/m", "property": "refractive index and optical absorption", "method": {"name": "r²SCAN by independent particles, moved to HSE06's gap, without excitons, local fields, phonons or spin–orbit coupling", "program": "dft", "known_error": "Our tests don't cover a spectrum that fails its checks."}, "notes": ["The remaining notes are on the crystal's structure and ground state.", "r²SCAN can choose the wrong magnetic order, or give one to a crystal that really has none."], "caution": "Some of these results are doubtful; see the notes after them.", "structure": {"cell": {"a": 5.24, "b": 9.146, "c": 5.587, "beta": 108.26}, "sites": [["Na", "2a", 0, 0, 0], ["Na", "4g", 0, 0.3303, 0], ["Mg", "4h", 0, 0.1686, 0.5], ["Rh", "2d", 0, 0.5, 0.5], ["O", "4i", 0.254, 0, 0.7], ["O", "8j", 0.2276, 0.3401, 0.7051]], "relaxed_in": "r²SCAN", "starting_structure": "a calculated one from the Alexandria database"}, "values": {"refractive_index_at_589_nm": null, "onset_of_direct_absorption_at_1_per_μm_eV": null}, "ground_state": {"method": "r²SCAN", "program": "dft", "energy_above_hull_meV_per_atom": 0, "magnetic_order": "antiferromagnetic", "kind_of_order_is_decided_in_this_method": false}, "notes_on_the_results": {"notes": ["The unshifted direct gap is under 0.15 eV. The dipoles grow as one over that gap, and a shift doesn't shrink them, so the absorption near the edge can be far too high. So none of the figures in these notes is given as a value.", "Optical spectrum by independent particles, in the DFT code with r²SCAN, without excitons, local fields, phonons or spin–orbit coupling. Every transition is moved up by 1.42 eV, which makes the least direct gap 1.54 eV, as in HSE06. The band gap in HSE06 is 1.47 eV, and without phonons nothing is absorbed between the two.", "The transition across r²SCAN's least direct gap is weak: its Kane energy 2|p|²/m is 0.10 eV, as a mean over polarisations. No transition at that point up to 3.0 eV higher has a mean Kane energy of 1 eV. But absorption is strong just above that gap, from transitions at other k-points, so this one doesn't describe the edge, which is given no Kane energy.", "Averaged over polarisations, absorption reaches 1 per μm (10⁴ cm⁻¹) at 1.54 eV, which is 0.07 eV above the band gap of 1.47 eV, and 10 per μm at 1.54 eV. At 589 nm (2.10 eV) it is 43 per μm.", "Some polarisation reaches 1 per μm at 1.54 eV, and at 2.11 eV all of them do, a spread of 0.57 eV. The first polarisation lies along b and the last at 9° from c, 90° apart.", "Up to 9 eV, the mean ε₂, smoothed by 0.1 eV, has peaks of 31 at 1.7 eV, 3.9 at 2.8 eV, 5.7 at 6.3 eV and 3.6 at 7.7 eV.", "With the ions held, the mean permittivity is 8.96 in the static limit, for a long-wave index of 2.99 and a birefringence of 1.568. At 589 nm the mean refractive index is 0.11 (0.06 along b, 0.14 along a and 2.68 perpendicular to the ab plane), with a birefringence of 2.621. That photon's energy lies above the direct gap, so the index there is the real part of a complex one, and can change fast with the wavelength. The mean index doesn't rise from 656 nm to 486, where it is 2.03 and 1.98, so it has no Abbe number.", "Sunlight (AM1.5G) offers 30.2 mA/cm² above the band gap of 1.47 eV, of which a film 500 nm thick on a mirror, with no reflection at its front, absorbs 27.6 by direct transitions. With only the radiative loss of a perfect absorber with that gap, the film's efficiency would be 29.7%.", "The shift exceeds the gap that it corrects, so the strength of the absorption near the edge is uncertain. In a magnet one shift for all transitions is crude, and those within an ion's own shell, which colour many such crystals, are missing.", "HSE06 can hold up moments and open a false gap in a compound of a 4d or 5d metal that is really a metal, as many ruthenates and molybdates are.", "The remaining notes are on the crystal's structure and ground state.", "The magnetic order is undecided, since the lowest states are too close to rank with confidence.", "Without a U, the gap in r²SCAN of a compound with moments on an open d shell can be several times too narrow.", "The ground state leaves out spin–orbit coupling, which is strong on Rh, and can change or remove the moments, and with them the order and any gap."]}, "run_times": {"this_property": ["HSE06 single point with band energies (24 atoms, 30 k-points, bands at 14 k-points, spin-polarised): 45 s on 16 vCPUs (AMD EPYC).", "r²SCAN single point with independent-particle optics (24 atoms, 400 k-points, 171 bands, k·p interpolation between the k-points, spin-polarised): 2.2 min on 16 vCPUs (AMD EPYC).", "r²SCAN single point with independent-particle optics (24 atoms, 400 k-points, 1 k-point for the optics, 38 empty bands, spin-polarised): 39 s on 16 vCPUs (AMD EPYC).", "Together these used 58 vCPU-minutes."]}}